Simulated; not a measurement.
{"formula": "NiAl", "space_group": "Pm-3m", "property": "a calculation that gave no result", "of": {"calculation": "a search for hops in a learned potential", "settings": {"ion": "Al", "by": "vacancy"}}, "method": {"name": "a search for hops in a learned potential, for the crystal as relaxed in r²SCAN", "program": "UPET 0.3.1, and the DFT code"}, "caution": "The crystal's structure or ground state is in some doubt; see the notes after the results.", "structure": {"cell": {"a": 2.863}, "sites": [["Ni", "1a", 0, 0, 0], ["Al", "1b", 0.5, 0.5, 0.5]], "relaxed_in": "r²SCAN", "starting_structure": "a measured one from the Crystallography Open Database"}, "ground_state": {"method": "r²SCAN", "program": "dft", "energy_above_hull_meV_per_atom": 0, "magnetic_order": "none"}, "notes_on_the_results": {"notes": ["No barrier is given for Al by vacancies, since the lowest path that was found between Al's own sites needs a hop of 2.86 Å, while Ni's lie 2.48 Å from them, so that a cycle of jumps through those, which isn't tried, may be lower. So DFT had no sound path to calculate. The search ran in the learned potential PET-MAD, in a supercell of 54 atoms that repeats every 8.6 Å, with the crystal's lattice held. The vacancy and its saddles were then relaxed again in a cell of 216 atoms (14.9 Å), whose energies are given. Energies are counted from the vacancy's lowest form. The lowest hop is one of 2.86 Å along ⟨100⟩, with its saddle at 1.57 eV. Of 2 candidate hops, 1 was followed to a saddle. As the potential relaxes them, without DFT, the hops that it followed to a saddle cross the crystal in all three directions at 1.57 eV, which fails a check and may be far off. That figure doesn't count as a value. Every barrier, place, length and energy here, but the perfect crystal's, comes from structures that the learned potential relaxed and DFT didn't. Within one search, any second potential only recalculates the energies, with no atom moved, and its figures aren't given here.", "The remaining notes are on the crystal's structure and ground state.", "Learned potentials relaxed some other structures of this formula and put them higher, and DFT didn't calculate them, so one may still be lower."]}, "run_times": {"this_calculation": ["The learned potential PET-MAD, relaxations and nudged elastic bands for a vacancy's hops (53 atoms, at least 1 path, minima and saddles relaxed again with 215 atoms): 71 s on 16 vCPUs (AMD EPYC)."]}}